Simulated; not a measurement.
{"formula": "La2CuSn", "space_group": "P2_1/m", "property": "Mössbauer parameters", "of": {"nucleus": "119Sn"}, "method": {"name": "r²SCAN", "program": "dft", "known_error": "In our tests its isomer shifts missed 27 measured ones by 0.12 mm/s on average, and its splittings were typically a quarter off, and too large for tin(II)."}, "notes": ["The parameters are for atoms at rest. Velocities are for the γ ray of 23.87 keV. The splitting has the sign of eQVzz, for the excited level's tabulated quadrupole moment Q of −132 mb (Stone, IAEA, INDC(NDS)-0833, 2021).", "The hyperfine field rests on the calculated magnetic order, leaves out its orbital and dipolar parts, and isn't given as a value. At Sb in Pd₂MnSb it was 15% too large (Phys. Rev. C 13, OSTI 7362589).", "The isomer shift is against CaSnO₃ or SnO₂, from the density at the nucleus by a straight line that is fitted to the measured shifts of 27 sites. How well it ranks similar crystals hasn't been tested.", "Spin–orbit coupling is left out, which can move the gradients at and beside Sn. In our tests it moved some heavy elements' by next to nothing, and Bi's in Bi₂Se₃ by over half.", "The gradients are those of the magnetic state, whose order, uneven filling of the orbitals or slight distortion can give a site a gradient or an asymmetry that the structure's symmetry forbids.", "The remaining notes are on the crystal's structure and ground state.", "r²SCAN can give a metal moments that are too large, or that the real one lacks, and can choose the wrong order."], "caution": "The crystal's structure or ground state is in some doubt; see the notes after the results.", "values": {"sites": {"Sn": {"isomer_shift_mm_per_s": 1.85, "quadrupole_splitting_mm_per_s": -0.3, "Vzz_1e21_V_per_m2": 3.62, "asymmetry": 0.21, "Vzz_axis": "along b", "contact_hyperfine_field_T": null}}}, "structure": {"cell": {"a": 6.502, "b": 4.452, "c": 8.574, "beta": 109.82}, "sites": [["La", "2e", 0.2077, 0.25, 0.4028], ["La", "2e", 0.2128, 0.25, 0.9483], ["Cu", "2e", 0.6165, 0.25, 0.7788], ["Sn", "2e", 0.6554, 0.25, 0.2926]], "relaxed_in": "r²SCAN", "starting_structure": "a calculated one from the Alexandria database"}, "ground_state": {"method": "r²SCAN", "program": "dft", "energy_above_hull_meV_per_atom": 86, "magnetic_order": "ferromagnetic", "kind_of_order_is_decided_in_this_method": false}, "notes_on_the_results": {"notes": ["At Sn the calculation gives a contact hyperfine field of −3.0 T, counted as positive along the crystal's net spin moment.", "By Löwdin's projections, Sn's valence shell holds 1.41 s and 3.29 p electrons, of which the p orbital along the axis of Vzz holds 1.09 electrons, and the two across it 1.10 each on average. These counts move charge from anions to cations, so they compare only between sites with like neighbours, and to about 0.03 electron. In our tests an imbalance of under 0.2 electron followed the gradient poorly. In a few test crystals an s electron was worth about +3.6 mm/s of shift, and a p electron −0.4.", "The remaining notes are on the crystal's structure and ground state.", "The magnetic order is undecided, since the lowest states are too close to rank with confidence."]}, "run_times": {"this_property": ["r²SCAN single point with electric field gradients, 2 runs (8 atoms, spin-polarised): 2.3 min (864 k-points) and 5.0 min (1,680 k-points) on 16 vCPUs (Intel Xeon).", "r²SCAN single point (8 atoms, 384 k-points, spin-polarised): 1.8 min on 16 vCPUs (Intel Xeon).", "Together these used 2.4 vCPU-hours."]}}